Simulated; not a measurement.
{"formula": "SrPbGa4O8", "space_group": "Imm2", "property": "band gap", "method": {"name": "HSE06, without phonons or spin–orbit coupling, but for the values that name the coupling", "program": "dft", "known_error": "In our tests on 56 compounds of Tl, Pb or Bi, HSE06 without spin–orbit coupling missed the measured gap by 0.5 eV on average, and was usually too wide."}, "notes": ["The change that spin–orbit coupling makes to the gap is from HSE06 made self-consistent with it.", "In our tests on 16 gaps under 4 eV, HSE06 with the coupling was 0.2 eV narrower than measured on average, and it can be 1 eV narrower in an ionic crystal.", "Coordinates of k are in the reciprocal axes of the conventional cell."], "values": {"band_gap_eV": 4.78, "gap_type": "direct", "valence_top_at": "zone-boundary point k = (0.5, 0.5, 0)", "conduction_bottom_at": "zone-boundary point k = (0.5, 0.5, 0)", "least_direct_gap_eV": 4.78, "band_gap_with_spin_orbit_eV": 4.39, "gap_type_with_spin_orbit": "indirect", "least_direct_gap_with_spin_orbit_eV": 4.43}, "structure": {"cell": {"a": 8.288, "b": 9.277, "c": 5.232}, "sites": [["Sr", "2a", 0, 0, 0], ["Pb", "2b", 0, 0.5, 0.5016], ["Ga", "8e", 0.2106, 0.167, 0.522], ["O", "4c", 0.3045, 0, 0.6549], ["O", "4d", 0, 0.1689, 0.6268], ["O", "8e", 0.2145, 0.1672, 0.1712]], "relaxed_in": "r²SCAN", "starting_structure": "a calculated one, made by putting other elements into a structure from the Materials Project or the Crystallography Open Database and relaxing it with the learned potential PET-OMat"}, "ground_state": {"method": "r²SCAN", "program": "dft", "energy_above_hull_meV_per_atom": 29, "band_gap_eV": 3.91, "band_gap_with_spin_orbit_eV": 3.53, "magnetic_order": "none"}, "run_times": {"this_property": ["HSE06 single point with band energies, 2 runs (14 atoms, bands at 1 k-point): 18 s (32 k-points) and 19 s (24 k-points) on 16 vCPUs (Intel Xeon).", "HSE06+SOC single point with band energies (14 atoms, 24 k-points, bands at 1 k-point): 3.6 min on 16 vCPUs (Intel Xeon).", "Together these used 68 vCPU-minutes."]}}